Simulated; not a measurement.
{"formula": "Ta4Fe7Ge6", "space_group": "Im-3m", "property": "altermagnetism and spin splitting", "method": {"name": "r²SCAN", "program": "dft", "known_error": "Its classing of a given order agreed with a second analysis for all 137 antiferromagnets in our tests, so it is as sure as the calculated order and structure."}, "notes": ["The values leave out spin–orbit coupling.", "The remaining notes are on the crystal's structure and ground state.", "r²SCAN puts the magnetic metals Cr, Fe and Co too low in energy beside many of their compounds, so one that has been made can seem unstable, most of all where that element is among its competing phases.", "r²SCAN can give a metal moments that are too large, or that the real one lacks, and can choose the wrong order."], "caution": "The crystal's structure or ground state is in some doubt; see the notes after the results.", "structure": {"cell": {"a": 7.771}, "sites": [["Ta", "8c", 0.25, 0.25, 0.25], ["Fe", "2a", 0, 0, 0], ["Fe", "12d", 0.25, 0, 0.5], ["Ge", "12e", 0.3086, 0, 0]], "relaxed_in": "r²SCAN", "starting_structure": "a calculated one from the Alexandria database"}, "values": {"is_altermagnet": false, "largest_spin_moment_within_a_sphere_μB": 2.19}, "ground_state": {"method": "r²SCAN", "program": "dft", "energy_above_hull_meV_per_atom": 105, "magnetic_order": "antiferromagnetic"}, "notes_on_the_results": {"notes": ["In the calculated order, spins are opposed in 1/3 of the Fe2–Fe2 pairs at 2.75 Å and in none at 3.89 Å. An element's sites are numbered as they come in the structure. The real crystal's pattern can be another.", "It isn't an altermagnet, since a translation takes one spin's atoms to the other's, which makes the two spins' bands the same at every k-point. None of the orders that were searched is one.", "The remaining notes are on the crystal's structure and ground state.", "A non-collinear magnetic order, of which none was calculated, is likely to be lower.", "In its magnetic order, a distortion strains the crystal by up to 0.8% and shifts atoms by up to 0.01 Å, which is averaged out in the structure that is given."]}}